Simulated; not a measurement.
{"material": "amorphous SiO₂/largely crystalline HfO₂ with an oxide layer of 50% B and 50% Pa, at 3.6×10¹⁴ cations/cm²", "family": "thinner and thicker dipole layers between amorphous silica and largely crystalline hafnia", "design": {"dopant": "Pa", "codopant": "B", "share": 50, "cations": 4}, "added_cations_1e14_per_cm2": {"B": 1.81, "Pa": 1.81}, "method": "Learned potentials made this structure. NEP89 quenched the two films, and PET-MAD relaxed them, and then, with every mass set to 25 u, melted the middle of the stack at 5000 K, held it at 3200 K for 4.5 ps, cooled it to 1400 K in 9 ps and then to 100 K, and relaxed it. r²SCAN at 500 eV (PAW, Γ point, dipole correction) then relaxed it for up to 12 steps, towards 0.12 eV/Å. Atoms tagged 0 stayed where the potentials put them, and those tagged 2 moved as one body. The undoped stacks' and crystalline oxides' values were calculated beforehand in the DFT code, with the same PAW files. A threshold shift is the vacuum step of a blank, which is the same stack with a layer of HfO₂, less this stack's. The blank's layer has as many cations as this one. What HSE06 adds to the blank is taken from a blank with eight. No cell was tested for whether bonds still join the silica to the hafnia.", "check_against_measurements": "At this dose the method failed its check. With La, Al and Y, mean shifts from the blank were 0.165 V off, where predicting no shift gives 0.166, though the three came out in the measured order. From the stack with no layer, which wasn't the check's zero, they were 0.05 V off. The measured values were interpolated or scaled from other doses, and the other elements and quantities are unchecked at this one. No measured shift was compared for B. No measured shift was compared for Pa.", "limits": "There is no silicon channel, gate metal or fixed charge, and the layer was put at the interface by hand. The potentials have no explicit long-range electrostatics. PET-MAD's energies favour large dipoles more than r²SCAN's do, so it probably exaggerates differences between layers. The slab's free faces can set its gap. The melt's height is fixed by an assumed volume for each oxide, which the added thickness mostly repeats.", "note": "This is one small glass. Its step scatters from glass to glass by 0.6 to 1.2 V, depending on the layer, so only the mean of many is a prediction. A state's shares are as the DFT code divides it among the atoms, and another division would give other shares.", "zero_of_the_shifts": "The blank only adds HfO₂ to HfO₂, which should shift nothing, yet its vacuum step lies 0.21 ± 0.05 V from that of the stack with no layer, for an unknown cause. So the zero of these shifts is unsure by about that much, and those from the blank were mostly more negative than the measured ones.", "threshold_shift_of_all_cells_V": {"mean": -0.231, "standard_error": 0.065, "cells": 126, "mean_from_the_stack_with_no_layer": -0.014}, "r2SCAN": {"vacuum_step_hafnia_less_silica_eV": -1.413, "slab_gap_eV": 3.146, "highest_filled_state_shares": {"O": 0.96, "Si": 0.0, "Hf": 0.04, "B": 0.0, "Pa": 0.0}, "lowest_empty_state_shares": {"O": 0.11, "Si": 0.0, "Hf": 0.02, "B": 0.0, "Pa": 0.86}, "threshold_shift_V": 0.493, "largest_force_left_eV_per_angstrom": 0.105, "dopants": {"B": {"effective_coordination_number": 3.41, "oxygen_bond_angstrom": 1.423, "share_of_its_oxygens_on_Si": 0.14, "share_of_its_oxygens_on_Hf": 0.71}, "Pa": {"effective_coordination_number": 5.37, "oxygen_bond_angstrom": 2.143, "share_of_its_oxygens_on_Si": 0.5, "share_of_its_oxygens_on_Hf": 0.5}}, "Si_O_Si_bridges": 43, "oxygens_on_one_Si": 10, "O_O_bonds": 0}, "structure_from_the_learned_potentials": {"cell_angstrom": [10.5, 10.5, 28.0], "elements": "O Si O Si O O O O O O Si O Si O O O O Si O Si O O O Si O O Si O O O O Si Si Si O O Si O Si O O O O O O O Si Si Si O Si O Si Si O Si O O O O Si O Si Si O O O O O O Si O O Hf O O Hf Hf Hf Hf O Hf O O Hf O Hf Hf Hf Hf O Hf O O O Hf O O Hf Hf O O O O O O O O O O O Hf Hf O O O O O Hf O Hf Hf O Hf Hf O O O Hf O O O O O O O Hf O O O O O O O O O O O B O O O B Pa Pa O", "tags": "011100111010010010100100011001100000111000110001110100000111101111111011211212222112122221111221122112222122121211212221211211122221121111121211111111111111", "positions_angstrom": [[3.092, 1.121, 7.748], [9.637, 1.005, 14.022], [5.515, 5.886, 9.625], [7.322, 8.646, 11.228], [2.183, 6.984, 5.957], [3.866, 6.94, 7.998], [1.641, 2.387, 9.506], [10.383, 7.149, 10.724], [1.476, 3.448, 11.861], [9.058, 6.115, 8.666], [2.209, 9.548, 11.205], [5.565, 9.463, 7.59], [1.804, 0.98, 8.714], [0.626, 4.825, 9.743], [3.583, 2.873, 5.934], [0.832, 9.074, 6.596], [7.398, 1.799, 10.548], [8.568, 6.41, 7.156], [2.07, 10.347, 9.809], [7.041, 9.083, 8.152], [3.903, 4.361, 8.231], [0.75, 9.465, 11.907], [1.005, 6.893, 8.269], [4.42, 4.039, 6.717], [9.868, 6.897, 6.266], [7.082, 7.036, 11.412], [7.15, 1.166, 12.033], [9.535, 0.22, 5.588], [8.294, 2.97, 8.217], [9.723, 2.825, 10.487], [3.309, 10.032, 12.283], [8.001, 0.454, 6.12], [0.483, 0.132, 6.322], [3.167, 1.306, 6.143], [6.786, 10.088, 5.382], [8.024, 4.979, 6.533], [3.067, 6.794, 11.678], [6.158, 2.202, 12.817], [6.172, 3.81, 13.266], [7.524, 7.674, 7.398], [7.779, 2.079, 5.942], [0.487, 0.898, 7.769], [6.999, 8.948, 9.706], [5.746, 4.757, 12.02], [7.997, 10.326, 7.649], [5.934, 3.531, 6.924], [3.774, 6.914, 6.353], [8.242, 3.052, 9.869], [0.754, 3.366, 10.406], [9.966, 10.079, 14.773], [7.532, 3.424, 6.865], [4.47, 7.341, 12.301], [3.947, 5.738, 9.104], [5.308, 9.598, 5.993], [4.627, 8.132, 5.642], [0.841, 7.464, 6.745], [4.285, 0.281, 5.576], [1.737, 5.162, 16.006], [8.51, 0.929, 12.87], [8.803, 8.993, 11.642], [1.156, 3.167, 13.413], [4.343, 5.45, 5.889], [0.014, 6.259, 9.388], [6.51, 5.569, 10.849], [7.655, 4.5, 10.35], [2.535, 8.03, 10.773], [2.134, 6.385, 12.933], [3.13, 5.662, 10.491], [0.492, 1.683, 13.454], [1.712, 0.873, 5.511], [10.197, 8.238, 11.918], [6.516, 10.057, 11.899], [3.587, 3.065, 20.611], [8.512, 10.031, 18.392], [6.628, 2.161, 16.527], [8.787, 8.312, 22.566], [0.845, 6.342, 14.445], [10.084, 3.06, 22.194], [2.173, 8.313, 21.093], [4.836, 3.061, 22.195], [6.308, 10.061, 20.803], [5.192, 4.941, 16.374], [7.692, 8.342, 19.066], [8.836, 6.56, 20.608], [0.353, 2.359, 18.244], [8.787, 1.314, 22.565], [10.084, 6.56, 22.193], [10.085, 10.06, 22.194], [7.421, 1.311, 21.09], [8.16, 8.057, 15.546], [2.187, 8.262, 18.781], [3.562, 3.004, 18.433], [0.125, 4.386, 13.895], [8.836, 10.06, 20.608], [3.538, 8.314, 22.569], [8.543, 6.616, 18.412], [10.254, 0.504, 17.826], [3.538, 4.818, 22.57], [2.172, 4.814, 21.094], [1.816, 6.383, 17.79], [4.137, 6.611, 17.084], [0.728, 4.811, 22.616], [3.538, 1.314, 22.568], [8.788, 4.813, 22.566], [1.059, 6.563, 20.805], [5.056, 0.222, 14.756], [8.838, 3.061, 20.607], [5.981, 8.31, 22.614], [5.307, 3.953, 18.238], [6.309, 3.06, 20.805], [1.314, 7.667, 15.989], [4.835, 10.06, 22.195], [5.758, 0.451, 16.544], [9.532, 8.541, 17.242], [5.98, 1.311, 22.616], [7.725, 4.125, 13.65], [1.059, 3.061, 20.806], [1.059, 10.063, 20.806], [7.422, 4.811, 21.09], [7.529, 1.242, 18.937], [2.171, 1.312, 21.094], [0.576, 9.512, 16.34], [7.441, 9.877, 16.651], [7.421, 8.312, 21.09], [3.206, 10.029, 18.41], [2.298, 4.641, 18.861], [7.627, 4.966, 19.027], [3.587, 10.062, 20.61], [4.835, 6.56, 22.194], [6.308, 6.561, 20.803], [3.588, 6.564, 20.61], [7.181, 4.578, 16.507], [4.187, 8.045, 15.238], [0.73, 8.311, 22.618], [3.563, 3.708, 16.506], [2.32, 3.309, 14.508], [7.238, 3.135, 18.17], [1.4, 2.875, 16.756], [10.441, 6.123, 18.144], [0.73, 1.31, 22.618], [10.149, 7.571, 13.379], [5.98, 4.81, 22.616], [4.656, 9.012, 17.364], [2.16, 1.439, 19.011], [9.24, 3.313, 17.622], [2.256, 10.362, 16.748], [9.114, 2.012, 15.169], [7.215, 7.045, 16.842], [2.237, 3.77, 15.863], [9.342, 6.252, 15.396], [6.836, 8.333, 14.133], [5.268, 4.296, 14.513], [4.356, 7.895, 16.564], [8.912, 4.096, 15.378], [4.899, 9.083, 13.476], [4.524, 1.14, 18.055]]}, "structure_after_r2SCAN": {"cell_angstrom": [10.5, 10.5, 28.0], "elements": "O Si O Si O O O O O O Si O Si O O O O Si O Si O O O Si O O Si O O O O Si Si Si O O Si O Si O O O O O O O Si Si Si O Si O Si Si O Si O O O O Si O Si Si O O O O O O Si O O Hf O O Hf Hf Hf Hf O Hf O O Hf O Hf Hf Hf Hf O Hf O O O Hf O O Hf Hf O O O O O O O O O O O Hf Hf O O O O O Hf O Hf Hf O Hf Hf O O O Hf O O O O O O O Hf O O O O O O O O O O O B O O O B Pa Pa O", "tags": "011100111010010010100100011001100000111000110001110100000111101111111011211212222112122221111221122112222122121211212221211211122221121111121211111111111111", "positions_angstrom": [[3.092, 1.121, 7.748], [9.5, 0.921, 13.937], [5.492, 5.877, 9.649], [7.234, 8.632, 11.236], [2.183, 6.984, 5.957], [3.866, 6.94, 7.998], [1.64, 2.381, 9.497], [10.294, 7.153, 10.69], [1.444, 3.428, 11.818], [9.058, 6.115, 8.666], [2.105, 9.479, 11.138], [5.565, 9.463, 7.59], [1.804, 0.98, 8.714], [0.599, 4.82, 9.734], [3.583, 2.873, 5.934], [0.832, 9.074, 6.596], [7.343, 1.782, 10.547], [8.568, 6.41, 7.156], [2.025, 10.293, 9.758], [7.041, 9.083, 8.152], [3.903, 4.361, 8.231], [0.656, 9.438, 11.854], [1.005, 6.893, 8.269], [4.42, 4.039, 6.717], [9.868, 6.897, 6.266], [7.03, 7.016, 11.409], [6.954, 1.127, 11.994], [9.535, 0.22, 5.588], [8.294, 2.97, 8.217], [9.695, 2.8, 10.468], [3.214, 9.957, 12.204], [8.001, 0.454, 6.12], [0.483, 0.132, 6.322], [3.167, 1.306, 6.143], [6.786, 10.088, 5.382], [8.024, 4.979, 6.533], [2.938, 6.702, 11.641], [5.883, 2.133, 12.715], [6.022, 3.702, 13.26], [7.524, 7.674, 7.398], [7.779, 2.079, 5.942], [0.487, 0.898, 7.769], [6.987, 8.922, 9.7], [5.729, 4.74, 12.048], [7.997, 10.326, 7.649], [5.934, 3.531, 6.924], [3.774, 6.914, 6.353], [8.207, 3.025, 9.869], [0.719, 3.352, 10.368], [9.826, 9.973, 14.606], [7.532, 3.424, 6.865], [4.336, 7.254, 12.261], [3.947, 5.738, 9.104], [5.308, 9.598, 5.993], [4.627, 8.132, 5.642], [0.841, 7.464, 6.745], [4.285, 0.281, 5.576], [1.206, 4.87, 15.95], [8.223, 0.908, 12.962], [8.704, 9.018, 11.662], [0.95, 3.054, 13.295], [4.343, 5.45, 5.889], [0.002, 6.257, 9.372], [6.485, 5.541, 10.864], [7.626, 4.474, 10.357], [2.396, 7.942, 10.748], [2.007, 6.26, 12.891], [3.082, 5.597, 10.455], [0.266, 1.587, 13.177], [1.712, 0.873, 5.511], [10.087, 8.232, 11.876], [6.353, 10.017, 11.846], [3.161, 2.747, 20.49], [8.128, 9.698, 18.288], [6.403, 1.843, 16.405], [8.361, 7.993, 22.444], [0.616, 6.182, 14.3], [9.658, 2.742, 22.072], [1.747, 7.995, 20.972], [4.41, 2.743, 22.074], [5.882, 9.743, 20.682], [5.052, 4.88, 16.362], [7.301, 7.991, 18.922], [8.41, 6.242, 20.487], [0.071, 1.973, 18.079], [8.361, 0.995, 22.444], [9.658, 6.242, 22.072], [9.659, 9.742, 22.073], [6.995, 0.993, 20.969], [7.642, 7.753, 15.523], [1.754, 8.006, 18.68], [3.184, 2.796, 18.227], [-0.115, 4.264, 13.721], [8.41, 9.742, 20.487], [3.112, 7.996, 22.448], [8.146, 6.26, 18.322], [9.87, 0.144, 17.704], [3.112, 4.499, 22.448], [1.746, 4.496, 20.973], [1.462, 6.126, 17.708], [3.689, 6.433, 17.013], [0.302, 4.493, 22.495], [3.112, 0.996, 22.447], [8.361, 4.494, 22.445], [0.633, 6.245, 20.684], [4.733, 0.084, 14.685], [8.412, 2.743, 20.486], [5.555, 7.992, 22.492], [5.017, 3.651, 18.061], [5.883, 2.742, 20.684], [1.035, 7.412, 15.895], [4.409, 9.742, 22.074], [5.394, 0.23, 16.492], [9.083, 8.228, 17.041], [5.554, 0.992, 22.495], [7.58, 3.823, 13.719], [0.632, 2.743, 20.685], [0.633, 9.745, 20.684], [6.996, 4.493, 20.969], [7.104, 0.881, 18.806], [1.745, 0.994, 20.973], [0.2, 9.224, 16.202], [6.996, 9.525, 16.582], [6.995, 7.993, 20.969], [2.806, 9.768, 18.314], [1.91, 4.4, 18.78], [7.218, 4.654, 18.933], [3.161, 9.744, 20.489], [4.409, 6.242, 22.073], [5.882, 6.242, 20.682], [3.161, 6.246, 20.488], [7.048, 4.257, 16.452], [4.158, 7.824, 15.174], [0.303, 7.993, 22.496], [3.278, 3.762, 16.402], [2.036, 3.109, 14.471], [6.96, 2.81, 18.052], [1.354, 2.58, 16.787], [10.037, 5.878, 18.018], [0.303, 0.992, 22.496], [10.045, 7.495, 13.298], [5.554, 4.492, 22.494], [4.287, 8.794, 17.334], [1.784, 1.117, 18.92], [8.991, 3.027, 17.612], [1.855, 10.082, 16.645], [9.225, 1.919, 15.187], [6.56, 6.62, 16.662], [1.969, 3.614, 15.799], [8.976, 6.116, 15.239], [6.687, 8.267, 13.913], [5.123, 4.224, 14.502], [4.054, 7.682, 16.512], [8.819, 3.969, 15.384], [4.71, 8.977, 13.41], [4.1, 0.926, 17.906]]}, "run_times": ["melt and quench of 2 cells with the learned potential PET-MAD, 64 runs (156 atoms): 2,902 to 4,770 s each on 4 vCPUs (AMD EPYC).", "r²SCAN relaxation, 127 runs (156 atoms): 248 to 3,036 s each on 16 vCPUs (AMD EPYC, Intel Xeon).", "HSE06 single point, 4 runs (156 atoms): 382 to 562 s each on 16 vCPUs (AMD EPYC)."]}